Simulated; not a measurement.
{"formula": "YCrGe3", "space_group": "P6_3/mmc", "property": "magnetic ground state among collinear orders", "method": {"name": "r²SCAN", "program": "dft", "known_error": "On metals of V to Ni other than oxides and halides in our tests, it told rightly whether a magnet has a net moment or is an antiferromagnet in 82 of 96, made strong magnets' net moments 14% too large on average, and gave moments to 13 of 22 that have no magnetic order. Its competing phases and elements may have used any of our builds. Put on one zero, their energies agreed within 0.13 meV per atom in nine of ten, but about one magnetic run in fifty ended in another state."}, "notes": ["The moments are spins alone, and a site's is that within a sphere whose radius is about 0.4 of its atom's shortest bond.", "r²SCAN puts the magnetic metals Cr, Fe and Co too low in energy beside many of their compounds, so one that has been made can seem unstable, most of all where that element is among its competing phases.", "Plain r²SCAN's moments in the antiferromagnetic metals that we tested were about right where the measured ones are large, but 1 to 2 μB too high where those are about 2 μB or less. Plain r²SCAN also gives moments, small or large, to many metals that have no magnetic order."], "caution": "Some of these results are doubtful; see the notes after them.", "values": {"magnetic_order": "antiferromagnetic", "kind_of_order_is_decided_in_this_method": true, "net_moment_μB_per_formula_unit": 0.0, "site_moments_μB": {"Y": [0.05, -0.05, 0.0], "Cr": [2.59, -2.59], "Ge": [0.06, -0.06, 0.0]}, "list_of_orders": [{"order": "the ground state's order (spins opposed in half of the Cr–Cr pairs at 2.86 Å and none at 6.06 Å)", "energy_meV_per_magnetic_atom": -18.3}, {"order": "parallel spins", "energy_meV_per_magnetic_atom": 0}, {"order": "spins opposed in half of the Cr–Cr pairs at 2.86 Å and 2/3 at 6.06 Å", "energy_meV_per_magnetic_atom": 46}, {"order": "spins opposed in none of the Cr–Cr pairs at 2.86 Å and 2/3 at 6.06 Å (2.0 μB on Cr)", "energy_meV_per_magnetic_atom": 56}, {"order": "spins opposed in all of the Cr–Cr pairs at 2.86 Å and none at 6.06 Å", "energy_meV_per_magnetic_atom": 76}]}, "structure": {"cell": {"a": 6.077, "c": 5.779}, "sites": [["Y", "2c", "1/3", "2/3", 0.25], ["Cr", "2a", 0, 0, 0], ["Ge", "6h", 0.8045, 0.609, 0.25]], "relaxed_in": "r²SCAN", "starting_structure": "a calculated one from the Alexandria database"}, "ground_state": {"method": "r²SCAN", "program": "dft", "energy_above_hull_meV_per_atom": 44}, "notes_on_the_results": {"notes": ["By their coarse meshes of k-points, the list's energies can be several meV off.", "Spins are opposed in half of the Cr–Cr pairs at 2.89 Å. The spins form (001) layers 2.9 Å apart, two up and two down.", "This is the lowest state found from seven collinear starts. The list's distances and energies, per Cr, are from rougher runs with fewer k-points, on the structure relaxed from parallel spins. With the two compared states relaxed and with the full k-points, this state lies 34 meV per Cr below parallel spins. The list leaves out further states, from +137 up.", "By our own fit to the orders' energies, the couplings compete. So a non-collinear order, which this search leaves out, may be lower."]}}